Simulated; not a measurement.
{"formula": "Cu2ZrSb2O4Se2", "space_group": "I4/mmm", "property": "band gap", "method": {"name": "HSE06, without phonons or spin–orbit coupling, but for the values that name the coupling", "program": "dft", "known_error": "In our tests on nine compounds of Cu with an early transition metal, HSE06 was usually too wide, by 0.3 eV on average, and in two such oxides of Ag it was within 0.25."}, "notes": ["HSE06's band edges were sought on its k-mesh, at points where the ground state's bands lie at or near their edges, and where its own levels pointed to a narrower gap. So a place that symmetry doesn't fix is usually taken from those bands, and is only rough.", "The change that spin–orbit coupling makes to the gap is from HSE06 made self-consistent with it.", "Coordinates of k are in the reciprocal axes of the conventional cell.", "The remaining notes are on the crystal's structure and ground state.", "r²SCAN puts Cu's and Ag's filled d levels too high, so such a compound's gap is typically 0.8 to 1.5 eV too narrow, and can close."], "structure": {"cell": {"a": 3.713, "c": 23.578}, "sites": [["Cu", "4d", 0, 0.5, 0.25], ["Zr", "2a", 0, 0, 0], ["Sb", "4e", 0, 0, 0.3941], ["O", "8g", 0, 0.5, 0.0534], ["Se", "4e", 0, 0, 0.1795]], "relaxed_in": "r²SCAN", "starting_structure": "a calculated one from the Alexandria database"}, "values": {"band_gap_eV": 0.45, "gap_type": "indirect", "valence_top_at": "near k = (0.18, 0.18, 1)", "conduction_bottom_at": "Γ", "least_direct_gap_eV": 1.13, "least_direct_gap_at": "Γ", "band_gap_with_spin_orbit_eV": 0.41, "least_direct_gap_with_spin_orbit_eV": 1.0}, "ground_state": {"method": "r²SCAN", "program": "dft", "energy_above_hull_meV_per_atom": 101, "band_gap_eV": 0.0, "band_gap_with_spin_orbit_eV": 0.0, "magnetic_order": "none"}, "run_times": {"this_property": ["HSE06 single point with band energies (11 atoms, 144 k-points, bands at 2 k-points): 31 s on 16 vCPUs (AMD EPYC).", "HSE06 single point (11 atoms, 144 k-points): 19 s on 16 vCPUs (AMD EPYC).", "HSE06+SOC single point with band energies (11 atoms, 144 k-points, bands at 1 k-point): 1.9 min on 32 vCPUs (AMD EPYC).", "Together these used 73 vCPU-minutes."]}}